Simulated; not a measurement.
{"formula": "Na2MnNp2S6", "space_group": "C2/m", "property": "Mössbauer parameters", "of": {"nucleus": "237Np"}, "method": {"name": "r²SCAN", "program": "dft", "known_error": "In our tests its isomer shifts missed 6 measured ones by 6 mm/s on average, of a range of 92."}, "notes": ["The parameters are for atoms at rest. They are calculated with harder PAW data than usual. Velocities are for the γ ray of 59.54 keV. The coupling is eQVzz, for the ground level's tabulated quadrupole moment Q of +3886 mb (Stone, IAEA, INDC(NDS)-0833, 2021).", "The isomer shift is against NpAl₂, from the density at the nucleus by a straight line that is fitted to the measured shifts of 6 sites. So few sites, of which only one is in a metal, make the known error itself unsure. The one of Np(VI) was missed by 16 mm/s when it was left out of the fit. We haven't compared this nucleus's calculated couplings with measured ones.", "Spin–orbit coupling is left out, which can move the gradients at and beside Np. In our tests it moved some heavy elements' by next to nothing, and Bi's in Bi₂Se₃ by over half.", "The gradients are those of the magnetic state, whose order, uneven filling of the orbitals or slight distortion can give a site a gradient or an asymmetry that the structure's symmetry forbids.", "The remaining notes are on the crystal's structure and ground state.", "A partly filled 5f shell has several states in r²SCAN, and a calculation can end in one that is up to 0.1 eV per atom above the lowest, with another gap and another ranking of the magnetic orders.", "The ground state's moments on neptunium are the spins alone, without the orbital moments that spin–orbit coupling brings. The real moments on neptunium, and their order, may be quite different, or they may vanish.", "r²SCAN puts the filled 5f levels of neptunium too high and the empty ones too low, so the real gap may be much wider than r²SCAN's.", "r²SCAN can choose the wrong magnetic order, or give one to a crystal that really has none."], "structure": {"cell": {"a": 6.758, "b": 11.804, "c": 7.004, "beta": 108.09}, "sites": [["Na", "4g", 0, 0.1639, 0], ["Mn", "2c", 0, 0, 0.5], ["Np", "4h", 0, 0.335, 0.5], ["S", "4i", 0.2467, 0, 0.2857], ["S", "8j", 0.2361, 0.169, 0.7203]], "relaxed_in": "r²SCAN", "starting_structure": "a calculated one from the Alexandria database"}, "values": {"sites": {"Np": {"isomer_shift_mm_per_s": -4, "quadrupole_coupling_mm_per_s": null}}}, "ground_state": {"method": "r²SCAN", "program": "dft", "energy_above_hull_meV_per_atom": 41, "magnetic_order": "antiferromagnetic"}, "notes_on_the_results": {"notes": ["At Np the calculation gives a quadrupole coupling eQVzz of +28.21 mm/s, from Vzz = +14.4 at 59° to its shortest bond (to S) and η = 0.20, with Vzz in 10²¹ V/m².", "No quadrupole coupling is given as a value, since the f shell may be partly filled, and this calculation can't be relied on for which of its orbitals are filled.", "No hyperfine field is given, since at Np it usually comes mostly from the 5f electrons' orbital moment, which needs spin–orbit coupling."]}, "run_times": {"this_property": ["r²SCAN single point with electric field gradients (22 atoms, 90 k-points, spin-polarised, 800 eV cutoff): 9.4 min on 16 vCPUs (AMD EPYC)."]}}